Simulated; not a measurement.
{"formula": "AgAuGa2Te4", "space_group": "I-4", "property": "Seebeck coefficient against doping and temperature", "of": {"carriers": "electrons"}, "method": {"name": "Boltzmann equation at a constant relaxation time, on r²SCAN's bands with spin–orbit coupling and without rVV10", "program": "The DFT code and BoltzTraP2 26.3.1", "known_error": "In our tests on six undoped semimetals at 300 K, it had the wrong sign in four, and missed the measured coefficients by 9 to 177 μV/K. In later tests with the DFT code on ScAs and WSi₂, whose bands overlap by over 1 eV, it had the right signs, and missed their small coefficients by up to 7 μV/K. In our tests on 18 doped crystals with gaps under 1 eV in r²SCAN, it missed 76 measured coefficients by 24 μV/K in the median, and nine in ten by under 100."}, "notes": ["BoltzTraP2 interpolated the bands from 193 k-points that symmetry leaves distinct, and misses further points near the edges by about 3 meV.", "The undoped values hang on the gap, and the coefficient above all on the assumption that electrons and holes have the same relaxation time. At 300 K they hold only for a perfect crystal, since a real one's defects can outnumber so few carriers.", "Each mass is that of one parabolic band with as many electrons and the same conductivity or Seebeck coefficient. Those are of the electrons alone, and count the undoped crystal's own among them.", "The values without an axis are for grains of all orientations side by side.", "While one sign of carrier conducts, the coefficient depends on how the relaxation time changes with energy, and not on its length. The second set of values has scattering in proportion to the density of states, which in doped crystals missed measurements by more, nearly always falling short, and sometimes had the wrong sign.", "Doping only moves the Fermi level in the static crystal's bands, which is crude at 10²¹ per cm³. Phonon drag and polarons are left out, and whether the crystal can be so doped or so heated isn't calculated.", "The remaining notes are on the crystal's structure and ground state.", "The ground state's two gaps alone don't show whether spin–orbit coupling has inverted the bands.", "r²SCAN+rVV10 puts Cu's and Ag's filled d levels too high, so such a compound's gap is typically 0.6 to 1.1 eV too narrow, and can close.", "With spin–orbit coupling a gap in r²SCAN+rVV10 is usually too narrow, unless the bands are inverted, so it needn't be nearer the real one than the gap without."], "caution": "Some of these results are doubtful; see the notes after them.", "values": {"net_doping_per_cm3": [1e+18, 1e+19, 1e+20, 1e+21], "seebeck_coefficient_microvolt_per_K": {"300 K": [-103, -41, null, null], "600 K": [-146, -84, null, null], "900 K": [-108, -127, null, null]}, "seebeck_coefficient_with_scattering_by_density_of_states_microvolt_per_K": {"300 K": [-39, 1, null, null], "600 K": [-84, -5, null, null], "900 K": [-77, -22, null, null]}, "seebeck_coefficient_by_axis_microvolt_per_K": {"a": {"300 K": [-106, -42, null, null], "600 K": [-149, -86, null, null], "900 K": [-110, -131, null, null]}, "c": {"300 K": [-100, -39, null, null], "600 K": [-140, -80, null, null], "900 K": [-105, -120, null, null]}}, "conductivity_over_relaxation_time_1e18_per_ohm_m_s": {"300 K": [0.55, 2.9, null, null], "600 K": [0.59, 2.7, null, null], "900 K": [1.1, 2.5, null, null]}, "conductivity_over_relaxation_time_by_axis_1e18_per_ohm_m_s": {"a": {"300 K": [0.49, 2.7, null, null], "600 K": [0.53, 2.6, null, null], "900 K": [1.0, 2.4, null, null]}, "c": {"300 K": [0.66, 3.2, null, null], "600 K": [0.69, 3.0, null, null], "900 K": [1.3, 2.8, null, null]}}, "undoped_seebeck_coefficient_microvolt_per_K": {"300 K": -199, "600 K": -119, "900 K": -91}, "undoped_seebeck_coefficient_with_scattering_by_density_of_states_microvolt_per_K": {"300 K": -245, "600 K": -123, "900 K": -86}, "undoped_seebeck_coefficient_by_axis_microvolt_per_K": {"a": {"300 K": -219, "600 K": -121, "900 K": -92}, "c": {"300 K": -173, "600 K": -116, "900 K": -89}}, "undoped_conductivity_over_relaxation_time_1e18_per_ohm_m_s": {"300 K": 0.037, "600 K": 0.38, "900 K": 1.0}, "undoped_conductivity_over_relaxation_time_by_axis_1e18_per_ohm_m_s": {"a": {"300 K": 0.031, "600 K": 0.34, "900 K": 0.95}, "c": {"300 K": 0.048, "600 K": 0.45, "900 K": 1.2}}, "undoped_carriers_of_each_sign_per_cm3": {"300 K": 4.5e+16, "600 K": 7.1e+17, "900 K": 2.8e+18}, "fermi_level_above_the_conduction_band_bottom_eV": {"300 K": [0.09, 0.28, null, null], "600 K": [0.07, 0.26, null, null], "900 K": [0.09, 0.22, null, null]}, "conductivity_mass_in_electron_masses": {"300 K": [0.052, 0.097, null, null], "600 K": [0.066, 0.1, null, null], "900 K": [0.093, 0.12, null, null]}, "seebeck_mass_in_electron_masses": {"300 K": [0.037, 0.064, null, null], "600 K": [0.046, 0.068, null, null], "900 K": [0.064, 0.084, null, null]}, "highest_power_factor_over_relaxation_time_1e10_W_per_m_K2_s": {"300 K": 0.6, "600 K": 3.8, "900 K": 12}, "doping_at_that_power_factor_per_cm3": {"300 K": 6e+17, "600 K": 5e+19, "900 K": 7e+19}, "seebeck_coefficient_at_that_power_factor_microvolt_per_K": {"300 K": -128, "600 K": -69, "900 K": -113}, "with_a_coefficient_of_at_least_100_microvolt_per_K": {"highest_power_factor_over_relaxation_time_1e10_W_per_m_K2_s": {"600 K": 1.9}, "doping_at_that_power_factor_per_cm3": {"600 K": 6e+18}, "seebeck_coefficient_at_that_power_factor_microvolt_per_K": {"600 K": -100}}, "gap_of_these_bands_eV": 0.14}, "structure": {"cell": {"a": 6.271, "c": 12.132}, "sites": [["Ag", "2a", 0, 0, 0], ["Au", "2c", 0, 0.5, 0.25], ["Ga", "2b", 0, 0, 0.5], ["Ga", "2d", 0, 0.5, 0.75], ["Te", "8g", 0.2358, 0.2479, 0.6259]], "relaxed_in": "r²SCAN+rVV10", "starting_structure": "a calculated one from the Open Quantum Materials Database"}, "ground_state": {"method": "r²SCAN+rVV10", "program": "dft", "energy_above_hull_meV_per_atom": 21, "magnetic_order": "none"}, "notes_on_the_results": {"notes": ["The undoped crystal's own electrons and holes change the coefficient by 10 μV/K or more up to 10¹⁸ per cm³ at 600 K and up to 10¹⁸ at 900 K, and the second set's often at heavier doping and lower temperature too. Those values hang on the gap, and on giving electrons and holes the same relaxation time. r²SCAN usually makes a gap too narrow. HSE06 gives these bands a gap of 0.58 eV.", "The bands have a gap of 0.14 eV, against a gap of 0.30 eV without spin–orbit coupling. A narrow gap or an overlap can change much with the method, and these results with it.", "Within 0.3 eV of their bottom, the conduction bands have minima at Γ (one valley).", "A null Seebeck coefficient at one doping is where the Fermi level would lie over 0.5 eV beyond the gap, which wasn't calculated.", "The highest power factor is sought among the dopings of 10¹⁷ to 10²¹ per cm³ that give the coefficient the carriers' own sign, and leave the Fermi level within 0.5 eV of the gap. At 600 and 900 K it is still rising at one of those limits. At 600 K its coefficient is under 100 μV/K in size, so the carriers' own conduction of heat would leave a poor thermoelectric."]}, "run_times": {"this_property": ["r²SCAN single point, 2 runs (8 atoms): 11 s (36 k-points) and 20 s (144 k-points) on 4 vCPUs (AMD EPYC).", "r²SCAN single point with band energies, 3 runs (8 atoms, 5×5×5 k-mesh): from 15 s (bands at 3 k-points) to 37 s (bands at 80 k-points) on 4 vCPUs (AMD EPYC), summing to 68 s.", "r²SCAN+SOC single point with band energies, 4 runs (8 atoms, 75 k-points): from 12 s (bands at 26 k-points) to 64 s (bands at 85 k-points) on 16 vCPUs, summing to 2.4 min.", "BoltzTraP2, band interpolation and Boltzmann transport (8 atoms, 10 bands, 193 irreducible k-points): 8 s on 4 vCPUs (Intel Xeon).", "BoltzTraP2, band interpolation and search for valleys (8 atoms, 10 bands, 193 irreducible k-points): 8 s on 4 vCPUs (Intel Xeon).", "Together these used 46 vCPU-minutes."]}}